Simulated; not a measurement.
{"formula": "La4Al6O15", "space_group": "C2/c", "property": "relaxed structure and formation energy", "method": {"name": "r²SCAN", "program": "dft", "known_error": "On oxides and halides in our tests, it missed measured formation enthalpies by 0.07 eV per atom and volumes by 1% on average. Its competing phases and elements may have used any of our builds. Put on one zero, their energies agreed within 0.13 meV per atom in nine of ten, but about one magnetic run in fifty ended in another state."}, "notes": ["The hull is built from a list of measured and predicted phases of these elements, in the same method. Most of those were relaxed by a learned potential and then loosely by DFT, which in a few left the potential's cell as it was.", "A label such as La1 counts that element's sites, in the structure's order.", "The formation energy is relative to double hcp La, fcc Al and O₂ molecules.", "Our list of phases has no other structure of this formula, so none was compared.", "The relaxed crystal is itself among the listed phases, one from the Materials Project.", "The gap in r²SCAN is typically 20 to 30% too narrow, by our tests."], "structure": {"cell": {"a": 12.887, "b": 4.997, "c": 21.026, "beta": 93.5}, "sites": [["La", "8f", 0.1361, 0.2055, 0.3004], ["La", "8f", 0.145, 0.2229, 0.1024], ["Al", "8f", 0.0789, 0.2605, 0.6948], ["Al", "8f", 0.0842, 0.2904, 0.9143], ["Al", "8f", 0.1626, 0.1845, 0.4748], ["O", "4e", 0, 0.8867, 0.25], ["O", "8f", 0.0313, 0.1569, 0.6192], ["O", "8f", 0.0726, 0.3926, 0.1977], ["O", "8f", 0.0792, 0.3591, 0.4206], ["O", "8f", 0.1182, 0.1405, 0.988], ["O", "8f", 0.1791, 0.203, 0.8614], ["O", "8f", 0.1989, 0.1042, 0.7071], ["O", "8f", 0.2065, 0.3126, 0.551]], "relaxed_in": "r²SCAN", "before_relaxation": {"source": "a calculated one from the Alexandria database", "space_group": "C2/c", "cell": {"a": 12.955, "b": 5.068, "c": 21.187, "beta": 92.75}, "sites": [["La", "8f", 0.1373, 0.1945, 0.2982], ["La", "8f", 0.1433, 0.2227, 0.1012], ["Al", "8f", 0.0793, 0.265, 0.694], ["Al", "8f", 0.0862, 0.2869, 0.9138], ["Al", "8f", 0.1639, 0.1841, 0.473], ["O", "4e", 0, 0.8813, 0.25], ["O", "8f", 0.0297, 0.1555, 0.6196], ["O", "8f", 0.0746, 0.3897, 0.1967], ["O", "8f", 0.0842, 0.3635, 0.4181], ["O", "8f", 0.1164, 0.1365, 0.9878], ["O", "8f", 0.1839, 0.186, 0.8629], ["O", "8f", 0.1995, 0.1089, 0.7069], ["O", "8f", 0.2022, 0.3223, 0.5489]]}}, "values": {"formation_energy_eV_per_atom": -3.442, "energy_above_hull_meV_per_atom": 113, "cohesive_energy_eV_per_atom": 6.64, "band_gap_eV": 5.09, "gap_is_direct": false, "least_direct_gap_eV": 5.11, "density_g_per_cm3": 4.71, "volume_Å3_per_atom": 13.52, "magnetic_order": "none", "dimensions_of_bonding": 3, "is_polar": false, "nearest_neighbours_Å": {"Al–O": 1.74, "La–O": 2.34}, "neighbours": {"La1": "9 O (7 at 2.34 to 2.85 and 2 at 3.26 to 3.35 Å) and 1 Al at 3.27 Å [1 more O at 3.62 Å]", "La2": "8 O at 2.38 to 3.01 Å [1 more O at 3.46 Å]", "Al1 and Al2": "4 O at 1.74 to 1.76 Å [AlO₄ tetrahedron, angles 105 to 119°]", "Al3": "4 O (2 at 1.75, 1 at 1.79 and 1 at 1.80 Å) [AlO₄ tetrahedron, angles 91 to 124°]", "O1": "2 Al at 1.75 Å (130° apart) and 2 La at 2.55 Å", "O2 and O5": "2 Al at 1.74 to 1.75 Å (109 to 120° apart) and 1 La at 2.44 Å", "O3": "1 Al at 1.74 Å and 3 La (1 at 2.41, 1 at 2.45 and 1 at 2.85 Å)", "O4": "2 Al at 1.75 and 1.76 Å (121° apart) and 2 La at 2.78 and 2.98 Å", "O6": "1 Al at 1.76 Å and 3 La (1 at 2.38, 1 at 2.46 and 1 at 3.26 Å)", "O7": "1 Al at 1.74 Å and 3 La (1 at 2.34, 1 at 2.66 and 1 at 2.80 Å)", "O8": "2 Al at 1.79 and 1.80 Å (89° apart) and 2 La at 2.70 and 3.01 Å"}, "shortest_distances_of_other_pairs_Å": {"Al–Al": 2.52, "La–Al": 3.25, "La–La": 3.99}, "lowest_mixture_of_other_formulas": [{"formula": "LaAlO3", "space_group": "R-3c", "share_of_atoms": 0.8, "formation_energy_eV_per_atom": -3.617, "structure_is_from": "the Materials Project"}, {"formula": "Al2O3", "space_group": "R-3c", "share_of_atoms": 0.2, "formation_energy_eV_per_atom": -3.308, "structure_is_from": "the Materials Project"}], "energy_above_that_mixture_meV_per_atom": 113}, "notes_on_the_results": {"notes": ["DFT reaches this structure both by itself and after a learned potential has taken the relaxation's first steps. No distortion of lower symmetry was looked for, except any that an order of spins or orbitals brings, so the crystal may be unstable against one.", "Through its 9 O, La1 shares faces with 2 La, edges with 2 La and 4 Al, and corners with 5 La and 4 Al. Through its 8 O, La2 shares a face with 1 La, edges with 2 La and 2 Al, and corners with 3 La and 9 Al. Through its 4 O, Al1 shares edges with 3 La, and corners with 4 La and 2 Al (Al–O–Al 120 to 130°). Through its 4 O, Al2 shares edges with 2 La, and corners with 4 La and 3 Al (Al–O–Al 109 to 121°). Through its 4 O, Al3 shares edges with 1 La and 1 Al, and corners with 5 La and 2 Al (Al–O–Al 109 to 121°).", "No moments survive from a start with parallel spins.", "The band gap is indirect, from the zone-boundary point k = (0.5, 0.5, −0.5) to Γ. The least direct gap lies at Γ. Here k is in the reciprocal axes of the conventional cell."]}, "run_times": {"relaxation_and_ground_state": ["The learned potential PET-MAD, first guess at the structure, which DFT may not use (50 atoms): 29 s on 4 vCPUs (AMD EPYC).", "r²SCAN single point, 2 runs (50 atoms, 15 k-points, spin-polarised): 35 to 59 s each on 4 vCPUs (Intel Xeon).", "r²SCAN single point (50 atoms, 80 k-points): 3 s on one H100 GPU.", "r²SCAN relaxation, 2 runs (50 atoms): 36 s (12 k-points, 5 steps) and 45 s (15 k-points, 7 steps) on 4 vCPUs (Intel Xeon 6975P-C).", "r²SCAN single point with band energies, 2 runs (50 atoms, 15 k-points): 27 s (bands at 12 k-points) and 58 s (bands at 43 k-points) on 4 vCPUs.", "Together these used 19 vCPU-minutes and 3 s of an H100."]}}